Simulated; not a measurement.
{"formula": "KGdP2O7·2H2O", "space_group": "P2_1/c", "property": "refractive index and optical absorption", "method": {"name": "r²SCAN by independent particles, moved to HSE06's gap, without excitons, local fields, phonons or spin–orbit coupling", "program": "dft", "known_error": "We have no test on magnets, and in our tests on 54 other crystals with direct gaps over 1.2 eV, it missed the refractive index measured below the gap by 3% on average."}, "notes": ["In a magnet one shift for all transitions is crude, and those within an ion's own shell, which colour many such crystals, are missing. r²SCAN misplaces the f levels of Gd, so the transitions from or to them are unreliable.", "The onsets share the error of HSE06's gap. In our tests on 19 crystals other than halides to which it gave over 6 eV, HSE06 missed the measured gap, mostly an edge of absorption, by 0.65 eV on average, and was usually too narrow.", "Coordinates of k are in the reciprocal axes of the conventional cell.", "The remaining notes are on the crystal's structure and ground state.", "The gap in r²SCAN is typically 20 to 30% too narrow, by our tests.", "r²SCAN can choose the wrong magnetic order, or give one to a crystal that really has none."], "caution": "The crystal's structure or ground state is in some doubt; see the notes after the results.", "values": {"refractive_index_at_long_wavelengths": 1.55, "electronic_permittivity": 2.4, "refractive_index_at_589_nm": 1.56, "refractive_index_at_589_nm_by_polarisation": {"at 35° from a": 1.55, "at 32° from c": 1.56, "along b": 1.56}, "birefringence_at_long_wavelengths": 0.016, "birefringence_at_589_nm": 0.016, "abbe_number": 81, "onset_of_direct_absorption_at_1_per_μm_eV": 6.87, "onset_above_band_gap_eV": 0.04, "onset_of_direct_absorption_at_10_per_μm_eV": 8.55, "direct_absorption_at_589_nm_per_μm": 0, "efficiency_of_an_ideal_solar_cell_0.5_μm_thick_by_direct_absorption_percent": 0.0}, "structure": {"cell": {"a": 7.76, "b": 10.51, "c": 10.229, "beta": 93.01}, "sites": [["K", "4e", 0.2514, 0.2213, 0.1512], ["Gd", "4e", 0.2518, 0.6187, 0.3316], ["H", "4e", 0.1566, 0.6052, 0.0423], ["H", "4e", 0.291, 0.0076, 0.5441], ["H", "4e", 0.4219, 0.0776, 0.368], ["H", "4e", 0.4629, 0.192, 0.4577], ["P", "4e", 0.0316, 0.654, 0.6236], ["P", "4e", 0.3921, 0.6045, 0.6668], ["O", "4e", 0.0414, 0.7357, 0.2187], ["O", "4e", 0.0609, 0.6958, 0.4842], ["O", "4e", 0.1306, 0.0758, 0.8652], ["O", "4e", 0.1912, 0.5587, 0.666], ["O", "4e", 0.2259, 0.5497, 0.0991], ["O", "4e", 0.3772, 0.1252, 0.441], ["O", "4e", 0.4147, 0.7123, 0.765], ["O", "4e", 0.4253, 0.6461, 0.528], ["O", "4e", 0.4894, 0.014, 0.2122]], "relaxed_in": "r²SCAN", "starting_structure": "a calculated one from the Materials Project"}, "ground_state": {"method": "r²SCAN", "program": "dft", "energy_above_hull_meV_per_atom": 21, "magnetic_order": "ferromagnetic", "kind_of_order_is_decided_in_this_method": false}, "notes_on_the_results": {"notes": ["Every transition is moved up by 1.72 eV, which makes the least direct gap 6.83 eV, as in HSE06. That is also its band gap.", "The transition across r²SCAN's least direct gap, at the zone-boundary point k = (0.5, 0, 0), is weak: its Kane energy 2|p|²/m is 0.02 eV, as a mean over polarisations. That is summed over the 8 transitions within about 0.03 eV of the lowest. The first transition at that point whose mean Kane energy is 1 eV or more lies 1.77 eV higher.", "The polarisations' onsets lie close together: their spread, from where one reaches 1 per μm to where all do, is 0.05 eV.", "Up to 14 eV, the mean ε₂, smoothed by 0.1 eV, has peaks of 0.66 at 8.7 eV and 2.6 at 11.5 eV.", "The remaining notes are on the crystal's structure and ground state.", "Learned potentials relaxed some other structures of this formula and put them higher, and DFT didn't calculate them, so one may still be lower.", "The magnetic order is undecided, since the lowest states are too close to rank with confidence."]}, "run_times": {"this_property": ["HSE06 single point with band energies (68 atoms, 8 k-points, bands at 4 k-points, spin-polarised): 81 s on 32 vCPUs (AMD EPYC).", "r²SCAN single point with independent-particle optics (68 atoms, 54 k-points, 438 bands, k·p interpolation between the k-points, spin-polarised): 4.6 min on 16 vCPUs (AMD EPYC).", "r²SCAN single point with independent-particle optics (68 atoms, 54 k-points, 1 k-point for the optics, 168 empty bands, spin-polarised): 5.0 min on 16 vCPUs (AMD EPYC).", "Together these used 3.3 vCPU-hours."]}}